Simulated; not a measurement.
{"formula": "Ba2Sb2Se5", "space_group": "P2_1", "property": "electric field gradients and quadrupole couplings", "method": {"name": "r²SCAN+rVV10", "program": "dft", "known_error": "In our tests on 74 crystals, 83 quadrupole couplings of various elements lay typically 10% from the measured ones, and within 25% four times in five, though small ones can be far off."}, "notes": ["The gradients are for atoms at rest. Vzz is the tensor's principal value of largest size. A coupling is the size of eQVzz/h, for the isotope's tabulated quadrupole moment Q (Stone, IAEA, INDC(NDS)-0833, 2021). A site's number counts its element's sites in the structure's order.", "Spin–orbit coupling is left out, which can move the gradients at and beside Sb. In our tests it moved some heavy elements' by next to nothing, and Bi's in Bi₂Se₃ by over half.", "The remaining notes are on the crystal's structure and ground state.", "The gap in r²SCAN+rVV10 is typically 20 to 30% too narrow, by our tests."], "caution": "Some of these results are doubtful; see the notes after them.", "values": {"sites": {"Ba1": {"Vzz_1e21_V_per_m2": 2.59, "asymmetry": 0.35, "isotope": "137Ba", "quadrupole_coupling_size_MHz": 14.8, "highest_NQR_line_MHz": 7.54}, "Ba2": {"Vzz_1e21_V_per_m2": 4.18, "asymmetry": 0.63, "isotope": "137Ba", "quadrupole_coupling_size_MHz": 23.9, "highest_NQR_line_MHz": 12.7}, "Ba3": {"Vzz_1e21_V_per_m2": -5.29, "asymmetry": 0.91, "isotope": "137Ba", "quadrupole_coupling_size_MHz": 30.2, "highest_NQR_line_MHz": 17.1}, "Ba4": {"Vzz_1e21_V_per_m2": 7.44, "asymmetry": 0.13, "isotope": "137Ba", "quadrupole_coupling_size_MHz": 42.5, "highest_NQR_line_MHz": 21.3}, "Sb1": {"Vzz_1e21_V_per_m2": -21.7, "asymmetry": 0.31, "Vzz_axis": "at 18° to its shortest bond (to Se)", "isotope": "121Sb", "quadrupole_coupling_size_MHz": 285, "highest_NQR_line_MHz": 84.0}, "Sb2": {"Vzz_1e21_V_per_m2": -13.0, "asymmetry": 0.67, "Vzz_axis": "at 51° to its shortest bond (to Se)", "isotope": "121Sb", "quadrupole_coupling_size_MHz": 171, "highest_NQR_line_MHz": 47.8}, "Sb3": {"Vzz_1e21_V_per_m2": -18.7, "asymmetry": 0.14, "Vzz_axis": "at 63° to its shortest bond (to Se)", "isotope": "121Sb", "quadrupole_coupling_size_MHz": 246, "highest_NQR_line_MHz": 73.5}, "Sb4": {"Vzz_1e21_V_per_m2": -19.7, "asymmetry": 0.25, "Vzz_axis": "at 50° to its shortest bond (to Se)", "isotope": "121Sb", "quadrupole_coupling_size_MHz": 259, "highest_NQR_line_MHz": 76.8}, "Se1": {"Vzz_1e21_V_per_m2": -25.0, "asymmetry": 0.26}, "Se2": {"Vzz_1e21_V_per_m2": 29.8, "asymmetry": 0.05}, "Se3": {"Vzz_1e21_V_per_m2": 32.7, "asymmetry": 0.03}, "Se4": {"Vzz_1e21_V_per_m2": -24.3, "asymmetry": 0.31}, "Se5": {"Vzz_1e21_V_per_m2": 34.6, "asymmetry": 0.0}, "Se6": {"Vzz_1e21_V_per_m2": 32.1, "asymmetry": 0.22}, "Se7": {"Vzz_1e21_V_per_m2": 32.2, "asymmetry": 0.08}, "Se8": {"Vzz_1e21_V_per_m2": 33.5, "asymmetry": 0.0}, "Se9": {"Vzz_1e21_V_per_m2": 31.6, "asymmetry": 0.08}, "Se10": {"Vzz_1e21_V_per_m2": 30.3, "asymmetry": 0.25}}}, "structure": {"cell": {"a": 9.585, "b": 12.673, "c": 10.418, "beta": 116.89}, "sites": [["Ba", "2a", 0.0758, 0, 0.155], ["Ba", "2a", 0.1693, 0.3467, 0.3517], ["Ba", "2a", 0.3136, 0.8438, 0.6443], ["Ba", "2a", 0.4203, 0.5094, 0.8547], ["Sb", "2a", 0.1381, 0.1935, 0.7445], ["Sb", "2a", 0.2513, 0.6606, 0.2457], ["Sb", "2a", 0.2814, 0.774, 0.9965], ["Sb", "2a", 0.4673, 0.0767, 0.4906], ["Se", "2a", 0.0293, 0.2341, 0.9407], ["Se", "2a", 0.077, 0.3776, 0.6291], ["Se", "2a", 0.1275, 0.6762, 0.759], ["Se", "2a", 0.1482, 0.6066, 0.4349], ["Se", "2a", 0.2007, 0.9605, 0.8949], ["Se", "2a", 0.2156, 0.0881, 0.5143], ["Se", "2a", 0.2808, 0.484, 0.1323], ["Se", "2a", 0.3824, 0.177, 0.2581], ["Se", "2a", 0.4438, 0.8876, 0.3857], ["Se", "2a", 0.4481, 0.269, 0.9936]], "relaxed_in": "r²SCAN+rVV10", "starting_structure": "a guess, made by putting other elements into another crystal's structure, and relaxing or resizing it with learned potentials"}, "ground_state": {"method": "r²SCAN+rVV10", "program": "dft", "energy_above_hull_meV_per_atom": 3, "magnetic_order": "none"}, "notes_on_the_results": {"notes": ["By Löwdin's projections, Sb1's p orbital along the axis of Vzz holds 0.91 electrons, and the two across it 0.78 each on average; Sb3's p orbital along the axis of Vzz holds 1.04 electrons, and the two across it 0.84 each on average; Sb4's p orbital along the axis of Vzz holds 1.04 electrons, and the two across it 0.84 each on average. These counts move charge from anions to cations, so they compare only between sites with like neighbours, and to about 0.03 electron. In our tests an imbalance of under 0.2 electron followed the gradient poorly.", "Where the asymmetry is near 1, Vzz's sign and axis say little."]}, "run_times": {"this_property": ["r²SCAN+rVV10 single point with electric field gradients (36 atoms, 40 k-points): 3.3 min on 16 vCPUs (Intel Xeon).", "r²SCAN+rVV10 single point (36 atoms, 40 k-points): 63 s on 16 vCPUs (AMD EPYC).", "Together these used 69 vCPU-minutes."]}}